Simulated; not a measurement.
{"formula": "BiCu2InSe4", "space_group": "I-42m", "property": "piezoelectric response", "method": {"name": "r²SCAN+rVV10, from the Berry phases and stresses of strained cells, the Born charges and the vibrations at Γ, at 0 K, with the response to a field in r²SCAN", "program": "dft", "known_error": "In our tests of r²SCAN on three crystals like wurtzite, d₃₃ was 2 to 20% from the measured one, and a soft crystal's coefficients, or those whose electrons' and atoms' parts largely cancel, can be much further off."}, "notes": ["The coefficients are the independent ones of one domain, in Voigt's notation, with x along a and y in the plane of a and b. e is for a held strain, and d for a free crystal. Both change sign in the inverted crystal.", "The values leave out spin–orbit coupling.", "The remaining notes are on the crystal's structure and ground state.", "r²SCAN+rVV10 puts Cu's and Ag's filled d levels too high, so such a compound's gap is typically 0.6 to 1.1 eV too narrow, and can close.", "With spin–orbit coupling a gap in r²SCAN+rVV10 is usually too narrow, so it needn't be nearer the real one than the gap without."], "values": {"largest_longitudinal_e_C_per_m2": null, "largest_longitudinal_d_pC_per_N": null, "largest_shear_d_pC_per_N": null, "size_of_hydrostatic_d_pC_per_N": null, "largest_longitudinal_g_mV_m_per_N": null, "largest_thickness_coupling_k2_percent": null, "largest_shear_thickness_coupling_k2_percent": null, "largest_clamped_film_e31f_C_per_m2": null, "largest_harvesting_figure_GPa": null, "e_C_per_m2": null, "d_pC_per_N": null}, "structure": {"cell": {"a": 5.967, "c": 11.597}, "sites": [["Bi", "2a", 0, 0, 0], ["Cu", "4d", 0, 0.5, 0.25], ["In", "2b", 0, 0, 0.5], ["Se", "8i", 0.233, 0.233, 0.3522]], "relaxed_in": "r²SCAN+rVV10", "starting_structure": "a calculated one from the Alexandria database"}, "ground_state": {"method": "r²SCAN+rVV10", "program": "dft", "energy_above_hull_meV_per_atom": 90, "magnetic_order": "none"}, "notes_on_the_results": {"notes": ["No reliable coefficients were found. With the atoms free, the lowest eigenvalue of the elastic constants, which counts a shear's constant twice, is −24.4 GPa, and still −15.4 GPa with the vibrations and strains stiffened by their likely error, so in this method the structure is mechanically unstable. The lowest eigenvalue belongs to the strain ε₄, with x along a and y in the plane of a and b. What the strained cells gave in r²SCAN+rVV10 follows. Those numbers are for a cell that is held in this shape, and don't count as results. Elastic constants, with the atoms free and no field: C₁₁ = 72.7, C₁₂ = 57.6, C₁₃ = 53.9, C₃₃ = 70.5, C₄₄ = −12.2 and C₆₆ = 14.0 GPa. Piezoelectric stress coefficients, with x along a and y in the plane of a and b: e₁₄ = 1.11 and e₃₆ = 0.26 C/m²."]}, "run_times": {"this_property": ["r²SCAN+rVV10 finite-difference Γ-point phonons with their ground state (8 atoms, 147 k-points): 88 s on 16 vCPUs (Intel Xeon).", "r²SCAN DFPT permittivity and Born charges with their ground state (8 atoms, 147 k-points, further k-points of its own for the field's response): 28 s on 16 vCPUs (AMD EPYC).", "r²SCAN+rVV10 single point with Berry-phase polarisation, 5 runs (8 atoms, 6×6×6 k-mesh): 19 to 43 s each on 4 vCPUs, summing to 2.3 min.", "Together these used 40 vCPU-minutes."]}}